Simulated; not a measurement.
{"material": "amorphous Ga₄₇Zn₂₇Al₁₄In₁₂ oxide", "family": "amorphous oxide semiconductors", "design": {"base": "Ga", "second": "Zn", "second_percent": 27, "third": "Al", "third_percent": 14, "fourth": "In", "fourth_percent": 12}, "nominal_atomic_percent": {"Al": 5.92, "Ga": 19.87, "In": 5.07, "O": 57.72, "Zn": 11.42}, "method": "One cell of this glass, which learned potentials quenched from the melt and DFT then relaxed. One cell's values scatter about the glass's. Springs kept the hot anions from pairing. So fast a quench leaves more disorder than a real glass has, and the composition may really crystallise or unmix. VASP then calculated the cells in r²SCAN+rVV10 at one k-point, without spin. A cell counts as relaxed if no force is over 0.15 eV/Å. A learned potential proposes how the ions follow a strain or a field, and directions in which it slides are pinned. That can leave one cell's modulus a fifth too high. The moduli are Voigt's averages, an upper bound. Neighbours are counted within 1.32 times the cation's usual distance to its three nearest anions, and their means are over the cations. The mean bond length averages each kind of bond's median. The formation energy is from the elements' crystals and molecules, whose runs had their own cutoff and k-meshes, with no correction. The electrons' responses are plain r²SCAN's. The spectrum is of independent electrons on a finer mesh, with the empty bands raised by HSE06's shift. Tauc's line is fitted where α is 30,000 to 200,000 per cm, and no gap is given where it ends well below the cells' lowest transitions. The index is at 633 nm, from ε∞ in a finite field, with that spectrum's dispersion.", "check_against_measurements": {"summary": "Against measurements on dense films and bulk glasses of oxides and oxynitrides, this method's mean error, and its root-mean-square error in a change, were: density 1% low and 5% (45 cases); Young's modulus 18% low and 21% (29 cases); index 1% high and 3% (34 cases); dielectric constant κ 3% low and 37% (76 cases); Tauc gap 13% low and 23% (31 cases, and 1 with no value). Over amorphous materials of all sorts, they were 1% high and 2% for 50 bond lengths, and 1% high and 13% for 53 coordination numbers. No formation energy or thermal conductivity was compared.", "properties": {"density": {"bar": "met", "least_change_taken_as_resolved": "12%"}, "Young's modulus": {"bar": "missed, with an error in a change of 21% (23% among films), against a bar of 11% and 64% for predicting no change", "least_change_taken_as_resolved": "26%"}, "refractive index": {"bar": "missed, with an error in a change of 4.1% among films, against a bar of 3.5% and 19% for predicting no change", "least_change_taken_as_resolved": "7%"}, "dielectric constant κ": {"bar": "missed, with an error in a change of 37% (45% among films), against a bar of 15% and 90% for predicting no change", "least_change_taken_as_resolved": "57%"}, "mean bond length": {"bar": "missed, with an error in a change of 2.7% among films, against a bar of 2% and 22% for predicting no change", "least_change_taken_as_resolved": "4%"}, "mean coordination number": {"bar": "missed, with an error in a change of 13% (15% among films), against a bar of 10% and 69% for predicting no change", "least_change_taken_as_resolved": "17%"}}}, "atoms_in_the_cell": {"Al": 6, "Ga": 19, "In": 5, "O": 56, "Zn": 11}, "density_g_per_cm3": 5.147, "youngs_modulus_gpa": 96.051, "mean_coordination": 4.561, "mean_bond_length_angstrom": 1.933, "formation_energy_ev_per_atom": -2.049, "static_dielectric_constant": 11.753, "refractive_index": 1.9, "bulk_modulus_gpa": 90.893, "shear_modulus_gpa": 36.276, "electronic_dielectric_constant": 3.486, "hse06_gap_between_levels_at_gamma_ev": 3.105, "failures": [], "structure_from_the_learned_potential": {"cubic_cell_side_angstrom": 10.595, "positions_angstrom": {"Al": [[9.807, 1.683, 2.645], [7.159, 5.594, 4.202], [2.117, 9.519, 10.318], [8.917, 5.91, 9.227], [5.423, 9.19, 0.696], [9.949, 10.29, 5.727]], "Ga": [[9.654, 5.706, 6.201], [0.993, 5.16, 0.188], [3.581, 9.909, 4.908], [3.467, 3.435, 9.621], [1.846, 1.53, 4.732], [9.794, 8.821, 0.417], [7.462, 10.002, 6.694], [4.135, 5.829, 3.982], [10.11, 6.635, 2.887], [1.223, 9.848, 2.412], [5.679, 8.234, 3.639], [1.273, 7.656, 5.037], [7.169, 8.527, 9.321], [8.753, 4.127, 1.76], [5.602, 3.269, 2.669], [10.306, 0.231, 8.767], [3.358, 7.001, 6.748], [6.14, 0.427, 2.931], [3.445, 3.878, 6.463]], "In": [[5.414, 1.608, 5.896], [2.122, 3.714, 2.691], [6.493, 6.424, 6.961], [9.179, 2.782, 5.453], [4.211, 6.679, 9.962]], "O": [[9.217, 10.348, 7.381], [2.394, 10.549, 3.649], [4.027, 1.711, 9.747], [7.564, 2.059, 6.395], [5.902, 0.133, 7.265], [3.94, 2.913, 2.052], [3.353, 0.839, 5.858], [3.234, 8.161, 5.283], [0.113, 1.251, 5.472], [0.519, 9.063, 5.914], [7.823, 0.671, 2.23], [4.108, 5.562, 5.815], [0.987, 8.683, 0.826], [8.23, 5.285, 0.262], [5.841, 1.934, 3.91], [3.742, 8.818, 10.535], [4.345, 7.295, 2.829], [5.665, 4.818, 3.662], [0.396, 1.877, 8.897], [1.072, 9.472, 8.866], [6.647, 8.688, 2.156], [0.06, 5.178, 1.831], [6.481, 10.039, 10.085], [6.976, 3.367, 1.514], [4.898, 10.581, 1.673], [0.955, 2.13, 3.047], [9.193, 8.009, 1.99], [4.671, 7.075, 7.965], [9.002, 3.06, 3.449], [10.365, 4.067, 6.49], [7.175, 8.33, 7.523], [2.477, 5.585, 3.291], [9.381, 10.471, 10.349], [6.418, 7.084, 4.853], [2.616, 3.234, 4.949], [5.089, 3.27, 7.059], [10.335, 6.526, 4.708], [7.887, 5.12, 5.712], [7.07, 2.333, 9.488], [1.961, 3.56, 0.314], [2.563, 4.011, 8.083], [1.165, 7.994, 3.189], [1.91, 0.399, 0.767], [2.342, 6.396, 0.239], [4.751, 4.678, 10.074], [8.761, 7.703, 9.915], [5.404, 9.894, 4.377], [1.581, 6.758, 6.759], [9.626, 2.469, 1.028], [8.343, 9.914, 5.023], [9.493, 6.765, 7.657], [7.389, 5.198, 8.418], [8.254, 5.752, 2.87], [6.068, 7.523, 10.549], [10.191, 10.541, 2.849], [10.476, 5.027, 9.381]], "Zn": [[0.362, 8.057, 7.685], [5.671, 0.984, 9.041], [7.048, 3.315, 7.761], [8.478, 9.553, 3.046], [6.6, 4.122, 10.31], [7.562, 6.921, 1.247], [8.004, 1.335, 0.313], [3.66, 1.293, 1.028], [0.627, 3.632, 8.133], [2.498, 7.141, 2.017], [0.756, 1.967, 0.194]]}}, "structure_relaxed_by_dft": {"cubic_cell_side_angstrom": 10.585, "positions_angstrom": {"Al": [[9.757, 1.662, 2.628], [7.157, 5.586, 4.194], [2.137, 9.509, 10.3], [8.906, 5.901, 9.21], [5.436, 9.204, 0.707], [9.936, 10.265, 5.72]], "Ga": [[9.644, 5.681, 6.192], [0.998, 5.159, 0.18], [3.562, 9.899, 4.923], [3.466, 3.436, 9.62], [1.821, 1.528, 4.721], [9.806, 8.803, 0.404], [7.437, 10.017, 6.688], [4.134, 5.849, 3.978], [10.107, 6.629, 2.881], [1.229, 9.843, 2.4], [5.676, 8.245, 3.654], [1.277, 7.63, 5.03], [7.188, 8.539, 9.308], [8.74, 4.111, 1.756], [5.576, 3.279, 2.654], [10.321, 0.226, 8.747], [3.357, 6.983, 6.76], [6.154, 0.448, 2.945], [3.444, 3.88, 6.454]], "In": [[5.381, 1.587, 5.895], [2.071, 3.739, 2.711], [6.477, 6.416, 6.955], [9.14, 2.763, 5.445], [4.232, 6.677, 9.977]], "O": [[9.208, 10.324, 7.375], [2.404, 10.539, 3.639], [4.013, 1.703, 9.75], [7.539, 1.996, 6.389], [5.847, 0.112, 7.274], [3.897, 2.944, 2.067], [3.316, 0.842, 5.877], [3.245, 8.132, 5.274], [0.091, 1.244, 5.465], [0.534, 9.051, 5.909], [7.847, 0.698, 2.245], [4.141, 5.559, 5.82], [1.012, 8.657, 0.81], [8.233, 5.278, 0.257], [5.826, 1.96, 3.92], [3.763, 8.822, 10.534], [4.349, 7.309, 2.803], [5.662, 4.84, 3.631], [0.433, 1.871, 8.874], [1.094, 9.452, 8.846], [6.651, 8.715, 2.171], [0.083, 5.158, 1.839], [6.506, 10.055, 10.095], [6.959, 3.35, 1.499], [4.911, 0.016, 1.676], [0.929, 2.126, 3.034], [9.185, 7.994, 1.972], [4.672, 7.075, 7.98], [8.983, 3.058, 3.443], [10.35, 4.035, 6.474], [7.156, 8.326, 7.507], [2.458, 5.608, 3.328], [9.381, 10.456, 10.329], [6.43, 7.08, 4.852], [2.592, 3.241, 4.943], [5.088, 3.262, 7.052], [10.315, 6.52, 4.704], [7.875, 5.078, 5.699], [7.069, 2.325, 9.461], [1.96, 3.555, 0.309], [2.564, 4.027, 8.079], [1.153, 7.994, 3.185], [1.908, 0.39, 0.766], [2.361, 6.386, 0.244], [4.758, 4.678, 10.077], [8.772, 7.687, 9.89], [5.399, 9.908, 4.401], [1.575, 6.729, 6.759], [9.61, 2.463, 1.012], [8.332, 9.893, 5.011], [9.468, 6.754, 7.639], [7.381, 5.186, 8.404], [8.251, 5.75, 2.86], [6.083, 7.536, 10.556], [10.183, 10.52, 2.842], [10.467, 5.03, 9.361]], "Zn": [[0.351, 8.039, 7.679], [5.651, 0.986, 9.039], [7.039, 3.303, 7.737], [8.47, 9.532, 3.037], [6.606, 4.113, 10.286], [7.556, 6.909, 1.246], [7.986, 1.312, 0.297], [3.641, 1.309, 1.058], [0.631, 3.631, 8.118], [2.492, 7.144, 2.02], [0.756, 1.971, 0.196]]}}, "run_times": ["melt and quench on the learned potential PET-MAD-S 1.6 (with VASP's single points, to correct its pressure), 6 runs (97 to 104 atoms): 3,021 to 4,215 s each on 16 vCPUs (AMD EPYC).", "r²SCAN+rVV10 relaxation in VASP, 6 runs (97 to 104 atoms): 628 to 4,594 s each on 16 vCPUs (AMD EPYC, Intel Xeon).", "r²SCAN response to a field in VASP, 4 runs (97 to 104 atoms): 1,901 to 5,683 s each on 16 vCPUs (AMD EPYC, Intel Xeon).", "r²SCAN+rVV10 force constants in VASP, 4 runs (97 to 104 atoms): 1,554 to 2,408 s each on 16 vCPUs (AMD EPYC, Intel Xeon).", "r²SCAN+rVV10 elastic constants in VASP, 6 runs (97 to 104 atoms): 1,630 to 5,323 s each on 16 vCPUs (AMD EPYC, Intel Xeon).", "HSE06 levels in VASP, 4 runs (97 to 104 atoms): 337 to 433 s each on 16 vCPUs (AMD EPYC, Intel Xeon).", "r²SCAN optical spectrum in VASP, 4 runs (97 to 104 atoms): 1,195 to 2,348 s each on 16 vCPUs (AMD EPYC, Intel Xeon)."]}